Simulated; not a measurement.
{"formula": "Y2NiSb2", "space_group": "P6_3/mmc", "property": "orbital make-up of the electronic states", "method": {"name": "r²SCAN, with Löwdin's projections of the states", "program": "our DFT code", "known_error": "In our tests on 61 crystals, our DFT code and VASP agreed within 0.05 eV on a centre and 1 point on a share nine times in ten, but another choice of orbitals often changes a share by 10 to 60% of itself, and typically moves a centre by 0.1 eV, or by 0.3 for an early metal's d and 0.7 for a metal's p."}, "notes": ["Our DFT code projects the states on free atoms' orbitals, made orthogonal by Löwdin's method, and our own script averages over energy, so counts and shares are approximate.", "A shell's centre is the mean energy of the middle 80% of its filled states, over all its element's atoms, and its marks are the means around their 10% and 90% points. Its count includes its share of the bonds, so a formally empty shell has one too.", "Energies are from the Fermi level, and states are counted down to −12 eV, or −17 for Y 4d, Sb 5s and Sb 5p. A shell may have gaps between its marks, so its centre is a mean and needn't be a level. Weight in a distant band can pull a mark far out, and the centre too.", "Densities of states are of both spins, and are converged to about 5%, except beside narrow peaks and in dips. Those at the Fermi level are averaged over about 0.1 eV, so beside a steep edge they take in its tail.", "The rest of the states lies in shells that aren't named, such as most elements' outer s, or in no orbital, as between the atoms. Most metals' empty p shells aren't projected on, so their neighbours' counts and shares take in part of that weight.", "The d shell of Y is wide enough to take in part of the neighbours' states, so its weight in the filled states and at the Fermi level can be too high.", "These states are calculated without spin–orbit coupling, which would split Sb 5p."], "values": {"filled_shells": {"Y 4d": {"electrons_per_atom": 2.0, "centre_eV": null, "lower_mark_eV": null, "upper_mark_eV": -0.8}, "Ni 3d": {"electrons_per_atom": 9.0, "centre_eV": -1.51, "lower_mark_eV": -3.0, "upper_mark_eV": -0.7}, "Sb 5s": {"electrons_per_atom": 1.5, "centre_eV": -9.72, "lower_mark_eV": -10.6, "upper_mark_eV": -8.1}, "Sb 5p": {"electrons_per_atom": 3.9, "centre_eV": -2.92, "lower_mark_eV": -4.8, "upper_mark_eV": -1.1}}, "states_at_the_fermi_level_per_eV_per_atom": 0.2, "mean_states_per_eV_per_atom_in_ranges_from_the_fermi_level": {"−1.5 to 0 eV": 0.93, "−0.3 to 0 eV": 0.14, "0 to 0.3 eV": 0.32, "0 to 1.5 eV": 0.38}, "shares_at_the_fermi_level_percent": {"Y 4d": 62, "Ni 3d": 18, "Sb 5p": 12, "the rest": 9}, "states_at_the_fermi_level_per_eV_per_atom_of_its_element": {"Y 4d": 0.3, "Ni 3d": 0.18, "Sb 5s": 0.001, "Sb 5p": 0.058}}, "structure": {"cell": {"a": 4.35, "c": 14.927}, "sites": [["Y", "4f", "1/3", "2/3", 0.6201], ["Ni", "2b", 0, 0, 0.25], ["Sb", "2a", 0, 0, 0], ["Sb", "2c", "1/3", "2/3", 0.25]], "relaxed_in": "r²SCAN", "starting_structure": "a calculated one from the Alexandria database"}, "ground_state": {"method": "r²SCAN", "program": "our DFT code", "energy_above_hull_meV_per_atom": 60, "magnetic_order": "none"}, "notes_on_the_results": {"notes": ["Part of Y 4d lies far down, among the s bands, which pull its lower mark down to −7.8 eV, and can pull its centre too, which comes out at −2.69 eV, so neither is given as a value.", "Within 1.5 eV of the Fermi level the density of states, per eV and atom and averaged over about 0.1 eV, is highest (2.22) at the lower end of that range. Within 1.5 eV of the Fermi level it is lowest (0.14) at −0.15 eV."]}, "run_times": {"this_property": ["Our DFT code, r²SCAN single point with density of states (10 atoms, 300 k-points, 1,445-point k-mesh for the density of states): 14 s on 16 vCPUs (AMD EPYC)."]}}